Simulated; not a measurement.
{"formula": "BaHoCo4O7", "space_group": "Cmc2_1", "property": "magnetic ordering temperature, exchange couplings and magnons", "method": {"name": "r²SCAN linear response, with a classical Monte Carlo", "program": "Our DFT code and UppASD 6.0.2"}, "notes": ["These values belong to the calculated collinear order, which may well not be the real one, and another order would have others.", "The spins are turned slightly, with all the electrons free to relax, and the energy is mapped on E = −Σ J e·e over pairs of unit vectors, so a positive J favours parallel spins.", "The response leaves out the U with which the crystal was relaxed.", "The model leaves out anisotropy, which can hold a collinear order against a small gain.", "The Curie–Weiss temperature is much rougher than an ordering temperature, and can have the wrong sign where couplings compete.", "A coupling's neighbours are the number of such pairs that an atom of its first site has, on average.", "An element's sites are numbered as they come in the structure.", "The remaining notes are on the crystal's structure and ground state.", "Ho is calculated as trivalent, with its 4f electrons held in the core, so their moment and levels are left out. Its PAW file is pslibrary's, regenerated with an added f projector that was set by agreement with VASP.", "In our tests on oxides, the gap in r²SCAN with a U missed measured ones by 0.5 eV on average, and was about as often too wide as too narrow.", "r²SCAN+U can choose the wrong magnetic order, or give one to a crystal that really has none.", "With a U, an order of the d orbitals can distort a crystal far more than it really does."], "caution": "Some of these results are doubtful; see the notes after them.", "structure": {"cell": {"a": 6.321, "b": 10.917, "c": 10.273}, "sites": [["Ba", "4a", 0, 0.1819, 0], ["Ho", "4a", 0, 0.1539, 0.3688], ["Co", "4a", 0, 0.3405, 0.6764], ["Co", "4a", 0, 0.4987, 0.4384], ["Co", "8b", 0.2454, 0.0977, 0.6914], ["O", "4a", 0, 0.0311, 0.7809], ["O", "4a", 0, 0.3348, 0.4848], ["O", "4a", 0, 0.4924, 0.2552], ["O", "8b", 0.2311, 0.4117, 0.0008], ["O", "8b", 0.2346, 0.2287, 0.2307]], "relaxed_in": "r²SCAN+U (U = 2.3 eV on Co)", "starting_structure": "a calculated one from the Materials Project"}, "values": {"neel_temperature_without_4f_moments_K": null, "mean_field_temperature_without_4f_moments_K": null, "curie_weiss_temperature_without_4f_moments_K": -363, "model_keeps_the_order": false, "magnon_bandwidth_meV": null, "mean_spins_with_what_they_induce_μB": {"Co2": 3.62, "Co1": 2.81, "Co3": 2.88}, "chief_couplings": [{"pair": "Co2–Co1", "distance_Å": 2.99, "neighbours": 1, "spins": "opposed", "J_meV": -22.3}, {"pair": "Co2–Co1", "distance_Å": 3.21, "neighbours": 1, "spins": "opposed", "J_meV": -27.0}, {"pair": "Co1–Co3", "distance_Å": 3.08, "neighbours": 2, "spins": "opposed", "J_meV": -19.6}, {"pair": "Co3–Co3", "distance_Å": 3.1, "neighbours": 1, "spins": "parallel", "J_meV": -15.5}, {"pair": "Co3–Co3", "distance_Å": 3.22, "neighbours": 1, "spins": "parallel", "J_meV": -18.8}, {"pair": "Co2–Co3", "distance_Å": 3.18, "neighbours": 2, "spins": "opposed", "J_meV": -12.4}, {"pair": "Co2–Co3", "distance_Å": 3.24, "neighbours": 2, "spins": "opposed", "J_meV": -10.4}]}, "ground_state": {"method": "r²SCAN+U", "program": "our DFT code", "energy_above_hull_meV_per_atom": 9, "magnetic_order_without_4f_moments": "antiferromagnetic"}, "notes_on_the_results": {"notes": ["In this calculation it is an insulator, with a gap of 0.21 eV. That is judged on a k-mesh, between whose points so narrow a gap may close. The moments on O2 (0.12 μB), O4 (0.12 μB) and O1 (0.18 μB) count as induced, and not as spins. Induced moments are by Hirshfeld's partitioning. The 4f spins of Ho are left out, since those electrons are held in the core. So these results are for the other spins alone. In the real crystal the 4f spins couple to those, which can change the order, its temperature and its magnons, most where the other spins' own couplings are weak.", "All of one atom's couplings add up to: Co2 +104, Co1 +71.5, Co3 +1.57 meV. In such a sum each counts as positive where it favours this order. The model fades them out between 7 and 14 Å, and each sum is of the faded ones, though the chief couplings are given whole. In the model, parallel spins lie 70 meV per spin above this order, with the structure held.", "Cooled in UppASD, the model ends in a spiral or canted state, 4.6 meV per spin below this order. That gain is 17.0% of the cooled state's energy. In that state the Co3–Co3 pairs at 3.10 Å that are parallel in this order have a mean cosine of −0.18, and the Co3–Co3 pairs at 3.22 Å that are parallel in this order have a mean cosine of −0.68.", "In a classical Monte Carlo (UppASD) the cooled state orders at 62 K, against 253 K in mean field. Since that state isn't the collinear order that was calculated, neither of its temperatures is given as a value. Couplings from small turns may not hold so far from the calculated order, so they suggest only that turning some spins would lower it.", "The response is on a k-mesh of 54 points, with a smearing of 0.05 eV.", "With the same couplings, quantum spins that all had one S would have mean-field and Curie–Weiss temperatures (S + 1)/S times as large as these classical ones. But the model's moments differ in size, and if the real spins do too, no such factor holds.", "The remaining notes are on the crystal's structure and ground state.", "The crystal's relaxation began in space group P6_3mc with 26 atoms in the primitive cell, and didn't keep that symmetry."]}, "run_times": {"this_property": ["Our DFT code, r²SCAN single point (52 atoms, 24 k-points, spin-polarised, light settings): 92 s on 16 vCPUs (AMD EPYC).", "Our DFT code, r²SCAN single point with exchange couplings (52 atoms, 54 k-points, spin-polarised): 30 min on 60 vCPUs (Intel Xeon).", "UppASD, classical Heisenberg Monte Carlo temperature scan with the model's ground state (16 spins and 2,100 couplings per cell, supercells of some thousands of spins): 4.4 min on 2 vCPUs (AMD EPYC).", "Together these used 31 vCPU-hours."]}}